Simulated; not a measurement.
{"formula": "Tl2OsI2Br4", "space_group": "C2/m", "property": "magnetic ground state among collinear orders", "method": {"name": "r²SCAN+rVV10", "program": "dft", "known_error": "On insulators without a U in our tests, it told rightly whether a magnet has a net moment or is an antiferromagnet in 124 of 135, missed measured ordered moments by 0.4 μB on average, and gave an order to 9 of 22 that really have none. Its competing phases and elements may have used any of our builds. Put on one zero, their energies agreed within 0.13 meV per atom in nine of ten, but about one magnetic run in fifty ended in another state."}, "notes": ["The moments are spins alone, and a site's is that within a sphere whose radius is about 0.4 of its atom's shortest bond. That holds only a third to three quarters of a 4d or 5d ion's spin.", "A label such as Br1 counts that element's sites, in the structure's order.", "The values with spin–orbit coupling rest on a further run, with no atom moved and the spins started along c. All the others leave it out.", "The crystal's structure is within 0.1 Å of space group I4/m.", "Without a U, the gap in r²SCAN+rVV10 of a compound with moments on an open d shell can be several times too narrow.", "The magnetic orders were compared without spin–orbit coupling, which is strong on Os, and can change which is lowest."], "caution": "Some of these results are doubtful; see the notes after them.", "values": {"magnetic_order": "antiferromagnetic", "kind_of_order_is_decided_in_this_method": true, "net_moment_μB_per_formula_unit": 0.0, "site_moments_μB": {"Os": [1.19, -1.19], "Br1": [0.04, -0.04], "Br2": [0.05, -0.05]}, "with_spin_orbit": {"sizes_of_spin_moments_μB": {"Os": 1.05}}, "without_it_on_the_same_k_points": {"sizes_of_spin_moments_μB": {"Os": 1.19}}, "list_of_orders": [{"order": "the ground state's order (spins opposed in all of the Os–Os pairs at 7.11 Å, all at 7.13 Å and none at 7.52 Å)", "energy_meV_per_magnetic_atom": -14.8}, {"order": "spins opposed in all of the Os–Os pairs at 7.11 Å, all at 7.13 Å and all at 7.52 Å", "energy_meV_per_magnetic_atom": -10.2}, {"order": "spins opposed in all of the Os–Os pairs at 7.11 Å, none at 7.13 Å and half at 7.52 Å", "energy_meV_per_magnetic_atom": -6.8}, {"order": "spins opposed in none of the Os–Os pairs at 7.11 Å, none at 7.13 Å and all at 7.52 Å", "energy_meV_per_magnetic_atom": -4.3}, {"order": "parallel spins", "energy_meV_per_magnetic_atom": 0}]}, "structure": {"cell": {"a": 10.094, "b": 11.21, "c": 7.109, "beta": 135.09}, "sites": [["Tl", "4h", 0, 0.2469, 0.5], ["Os", "2a", 0, 0, 0], ["I", "4g", 0, 0.2402, 0], ["Br", "4i", 0.189, 0, 0.8954], ["Br", "4i", 0.2932, 0, 0.4831]], "relaxed_in": "r²SCAN+rVV10", "starting_structure": "a calculated one from the Alexandria database"}, "ground_state": {"method": "r²SCAN+rVV10", "program": "dft", "energy_above_hull_meV_per_atom": 18}, "notes_on_the_results": {"notes": ["By their coarse meshes of k-points, the list's energies can be several meV off.", "Spins are opposed in all of the Os–Os pairs at 7.11 Å and in all at 7.13 Å. With its spins parallel, the net moment is 2.00 μB per formula unit, which counts the spin outside the spheres too.", "This is the lowest state found from 19 collinear starts. The list's distances and energies, per Os, are from rougher runs with fewer k-points, on one structure close to the final one. With the two compared states relaxed and with the full k-points, this state lies 12.4 meV per Os below parallel spins. The list leaves out further states, from −2.7 up.", "Parallel spins gain 69 meV per Os by a distortion that changes the crystal's symmetry, to which an opposed order led, and the comparison allows for that."]}}